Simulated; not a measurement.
{"material": "amorphous Zn₆₅Ga₃₅ oxide", "nominal_atomic_percent": {"Ga": 16.09, "O": 54.02, "Zn": 29.89}, "how_its_cells_were_made": "The learned potential PET-MAD-S 1.6 cooled 6 melts of about 100 atoms (starting temperature 2800 to 3100 K) at 62 to 200 K/ps, with its pressure corrected to DFT's, to 45% of their starting temperature, and then to 300 K in a few ps. VASP, in r²SCAN+rVV10 without spin, then relaxed each glass's atoms and volume at 0 K. Springs kept the hot anions from pairing. So fast a quench leaves more disorder than a real glass has, and the composition may really crystallise or unmix.", "cell": "Number 4 of 6. One cell's values scatter about the glass's.", "atoms_in_the_cell": {"Ga": 16, "O": 53, "Zn": 29}, "structure": {"method": "A learned potential's quench, last relaxed in r²SCAN+rVV10 by our DFT code.", "cubic_cell_side_angstrom": 10.572, "positions_angstrom": {"Ga": [[3.1, 4.69, 5.25], [1.91, 0.8, 0.68], [7.73, 6.61, 6.88], [9.31, 1.55, 1.69], [8.8, 9.4, 7.26], [8.61, 4.28, 2.82], [3.48, 8.68, 2.42], [3.6, 10.04, 5.78], [5.73, 10.43, 8.27], [2.29, 5.05, 8.27], [9.98, 8.45, 4.95], [10.23, 9.61, 10.3], [10.1, 6.74, 9.0], [4.83, 7.45, 7.69], [0.89, 3.51, 3.02], [6.49, 4.25, 5.2]], "O": [[7.63, 2.14, 1.34], [4.1, 4.93, 0.9], [3.11, 1.22, 5.03], [8.78, 0.54, 3.16], [1.46, 1.48, 7.66], [6.22, 0.9, 4.81], [8.59, 7.74, 8.31], [10.0, 10.01, 5.82], [4.69, 3.79, 4.95], [9.96, 3.36, 1.74], [2.32, 9.19, 6.73], [0.54, 2.24, 4.26], [9.24, 2.1, 6.45], [4.42, 0.67, 7.23], [5.03, 2.14, 2.18], [6.69, 6.07, 5.05], [8.28, 8.08, 5.81], [1.94, 7.49, 2.23], [0.01, 0.63, 0.79], [9.23, 5.34, 9.73], [2.24, 4.71, 3.58], [9.08, 2.61, 9.22], [8.91, 5.24, 6.67], [6.36, 3.87, 9.97], [0.89, 6.3, 7.83], [3.49, 6.6, 8.71], [5.98, 0.78, 9.83], [3.9, 8.2, 0.66], [6.64, 3.3, 6.83], [2.01, 2.48, 1.88], [7.37, 10.54, 7.42], [1.63, 4.21, 6.31], [6.82, 8.57, 3.05], [7.26, 5.19, 1.98], [3.51, 6.33, 5.95], [0.61, 7.1, 5.15], [8.47, 9.43, 0.35], [5.58, 8.72, 8.84], [3.72, 3.83, 7.96], [9.48, 7.96, 3.23], [1.66, 9.92, 10.03], [5.08, 8.62, 6.2], [3.19, 1.74, 10.22], [6.16, 6.13, 7.71], [3.18, 10.55, 1.82], [4.01, 9.42, 4.05], [1.51, 4.3, 9.79], [0.22, 7.79, 10.34], [10.11, 5.04, 3.65], [4.55, 6.98, 3.03], [10.05, 10.1, 8.49], [7.61, 3.32, 4.05], [6.42, 6.9, 0.12]], "Zn": [[10.29, 3.82, 10.25], [4.51, 6.56, 10.37], [7.84, 7.14, 3.97], [5.69, 3.79, 1.3], [4.72, 0.89, 0.66], [1.53, 2.2, 5.88], [2.09, 8.06, 0.1], [1.95, 7.36, 6.54], [3.15, 5.85, 2.32], [10.12, 1.45, 8.08], [8.57, 3.64, 7.61], [0.5, 6.69, 3.14], [8.43, 9.38, 2.25], [7.53, 5.35, 10.49], [1.53, 10.14, 8.12], [6.13, 7.02, 1.98], [2.85, 3.54, 0.39], [9.68, 1.11, 4.79], [5.54, 4.3, 8.26], [7.44, 1.49, 6.22], [5.97, 9.61, 4.42], [6.77, 1.72, 3.09], [4.89, 7.15, 4.87], [7.23, 8.43, 9.86], [4.78, 2.01, 5.74], [7.33, 2.12, 9.98], [3.23, 1.99, 8.32], [0.03, 5.24, 5.75], [3.34, 1.52, 3.12]]}}, "density": {"method": "The volume that VASP's r²SCAN+rVV10 gave after the learned potential's quench.", "known_error": "It was 4% from the measured density (root mean square) in 45 oxide glasses and dense films.", "g_per_cm3": 5.42}, "thermal_conductivity": {"method": "Calculated by the harmonic theory of Allen and Feldman, in r²SCAN+rVV10 without spin, by our plane-wave PAW DFT code. That relaxed the cell's atoms again at its volume, to 0.003 eV/Å, and found its force constants by perturbation theory, at 500 eV and Γ. They were interpolated to 4×4×4 wavevectors, with the long-ranged forces of the Born charges. A mode's diffusivity sums its couplings to the others by the heat flux, and we gave that sum's delta function a Gaussian's standard deviation of 0.99 meV, which is four spacings of the lower half of the modes. The modes have Bose–Einstein statistics, and the structure is frozen at every temperature. Anharmonicity, the long free paths of sound waves, any electrons' heat and a film's interfaces are left out.", "known_error": "It usually reads low, and it failed its check on films. For about 55 bulk oxide glasses at room temperature, it gave a median 0.8 of the measured value, and 0.65 to 1.1 for eight in ten. About a quarter of those were measured as diffusivities, which we multiplied by our own heat capacities. For 19 oxide and nitride films the median was 0.8 too, but that range was 0.5 to 1.6, and it predicted the changes between one laboratory's films no better than assuming none. In–Zn and In–Ga–Zn oxides read 0.45 to 0.75, and no oxide of Hf or Zr could be checked. Other temperatures are nearly unchecked, and the cold values can be much lower still, as Si₃N₄'s was at 100 K.", "at_300_k_w_per_m_k": 0.828, "along_x_y_and_z_at_300_k_w_per_m_k": [0.867, 0.808, 0.809], "by_temperature_w_per_m_k": {"100 K": 0.495, "150 K": 0.634, "200 K": 0.725, "250 K": 0.786, "300 K": 0.828, "400 K": 0.879, "500 K": 0.906, "600 K": 0.923}}, "dielectric_response": {"method": "Perturbation theory in r²SCAN+rVV10 by our DFT code, on a shifted 2×2×2 mesh, with the ions' part from the harmonic modes at Γ. One soft mode can dominate that part in a cell.", "known_error": "These weren't themselves checked against measurements. In 356 oxide cells both constants were a median 2% above those of a method in VASP, whose static constant erred by about 25% against measured oxides. That one was 1.6 to 1.8 times too high for five of nine films with much La or Zr, and only 0.4 to 0.6 of the four highest measured constants, those of Nb₂O₅, SrTa₂O₆, LaLuO₃ and a bismuth borate.", "electronic_dielectric_constant": 3.93, "static_dielectric_constant": 13.1, "mean_born_charges_e": {"Ga": 2.9, "O": -2.02, "Zn": 2.08}}, "notes_on_the_results": {"remarks": ["1 of the 6 melts showed Bragg peaks at first, and ended amorphous only when cooled again, faster."]}, "run_times": ["r²SCAN+rVV10 relaxation, perturbation theory with a field and Allen–Feldman sums in our DFT code (98 atoms): 645 s on 16 vCPUs (AMD EPYC)."]}